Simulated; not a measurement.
{"formula": "CeAgTeS", "space_group": "R-3m", "property": "orbital make-up of the electronic states", "method": {"name": "r²SCAN+rVV10, with Löwdin's projections of the states", "program": "our DFT code", "known_error": "In our tests on 61 crystals, our DFT code and VASP agreed within 0.05 eV on a centre and 1 point on a share nine times in ten, but another choice of orbitals often changes a share by 10 to 60% of itself, and typically moves a centre by 0.1 eV, or by 0.3 for an early metal's d and 0.7 for a metal's p."}, "notes": ["Our DFT code projects the states on free atoms' orbitals, made orthogonal by Löwdin's method, and our own script averages over energy, so counts and shares are approximate.", "A shell's centre is the mean energy of the middle 80% of its filled states, over all its element's atoms, and its marks are the means around their 10% and 90% points. Its count includes its share of the bonds, so a formally empty shell has one too.", "Energies are from the valence-band top, and states are counted down to −12 eV, or −17 for Ce 5d, Te 5s, Te 5p and S 3p. A shell may have gaps between its marks, so its centre is a mean and needn't be a level. Weight in a distant band can pull a mark far out, and the centre too.", "The shares of the highest filled and the lowest empty state are means over any states that are degenerate with them. Those within 0.3 eV can differ, since a flatter band nearby can outweigh that state.", "The rest of the states lies in shells that aren't named, such as most elements' outer s, or in no orbital, as between the atoms. Most metals' empty p shells aren't projected on, so their neighbours' counts and shares take in part of that weight.", "The d shell of Ce is wide enough to take in part of the neighbours' states, so its weight in the filled states can be too high.", "These states are calculated without spin–orbit coupling, which would split Ce 4f and Te 5p.", "The remaining notes are on the crystal's structure and ground state.", "r²SCAN leaves the 4f electron of trivalent Ce at the Fermi level, which can make an insulator a metal. A partly filled 4f shell has several states in r²SCAN, and a calculation can end in one that is up to 0.1 eV per atom above the lowest.", "Beside the open 4f shell of trivalent Ce, Eu or Yb, the gap in r²SCAN+rVV10 usually opens at the 4f levels, and was 4 to 8 times too narrow in our tests on five oxides.", "r²SCAN+rVV10 can choose the wrong magnetic order, or give one to a crystal that really has none."], "caution": "The crystal's structure or ground state is in some doubt; see the notes after the results.", "values": {"filled_shells": {"Ag 4d": {"electrons_per_atom": 9.9, "centre_eV": -4.69, "lower_mark_eV": -5.5, "upper_mark_eV": -3.2}, "Ce 5d": {"electrons_per_atom": 1.8, "centre_eV": null, "lower_mark_eV": null, "upper_mark_eV": -2.1}, "Ce 4f": {"electrons_per_atom": 1.2, "centre_eV": -0.52, "lower_mark_eV": -2.6, "upper_mark_eV": -0.1}, "Te 5s": {"electrons_per_atom": 1.7, "centre_eV": -11.81, "lower_mark_eV": -12.0, "upper_mark_eV": -9.7}, "Te 5p": {"electrons_per_atom": 4.7, "centre_eV": -3.24, "lower_mark_eV": -5.4, "upper_mark_eV": -1.5}, "S 3p": {"electrons_per_atom": 4.6, "centre_eV": -3.47, "lower_mark_eV": -4.5, "upper_mark_eV": -2.2}}, "shares_within_0.3_eV_of_the_valence_band_top_percent": {"Ce 4f": 95, "S 3p": 2, "Ce 5d": 1, "Te 5p": 1, "the rest": 1}, "shares_within_0.3_eV_of_the_conduction_band_bottom_percent": {"Ce 4f": 92, "Ce 5d": 5, "the rest": 2}, "shares_of_the_highest_filled_state_percent": {"Ce 4f": 81, "S 3p": 10, "Te 5p": 4, "Ce 5d": 2, "Te 5s": 1, "the rest": 3}, "shares_of_the_lowest_empty_state_percent": {"Ce 4f": 73, "Ce 5d": 22, "Te 5p": 1, "the rest": 3}, "other_spins_edge_below_the_valence_band_top_eV": 0.93, "other_spins_edge_above_the_conduction_band_bottom_eV": 0.5, "top_and_bottom_have_opposite_spins": false}, "structure": {"cell": {"a": 4.637, "c": 34.964}, "sites": [["Ag", "6c", 0, 0, 0.1922], ["Ce", "6c", 0, 0, 0.3856], ["Te", "6c", 0, 0, 0.1107], ["S", "6c", 0, 0, 0.3033]], "relaxed_in": "r²SCAN+rVV10", "starting_structure": "a calculated one from the Alexandria database"}, "ground_state": {"method": "r²SCAN+rVV10", "program": "our DFT code", "energy_above_hull_meV_per_atom": 12, "magnetic_order": "ferromagnetic", "kind_of_order_is_decided_in_this_method": false}, "notes_on_the_results": {"notes": ["Part of Ce 5d lies far down, among the s bands, which pull its lower mark down to −11.7 eV, and can pull its centre too, which comes out at −4.43 eV, so neither is given as a value.", "The remaining notes are on the crystal's structure and ground state.", "The magnetic order is undecided, since the lowest states are too close to rank with confidence."]}, "run_times": {"this_property": ["Our DFT code, r²SCAN+rVV10 single point with density of states (8 atoms, 8×8×8 k-mesh, 14×14×14 k-mesh for the density of states, spin-polarised): 2.0 min on 16 vCPUs (Intel Xeon)."]}}